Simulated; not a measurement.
{"formula": "Cs6OS2", "space_group": "P2_1/c", "property": "relaxed structure and formation energy", "method": {"name": "r²SCAN+rVV10", "program": "dft"}, "notes": ["The hull is built from a list of measured and predicted phases of these elements, in the same method. Most of those were relaxed by a learned potential and then loosely by DFT, which in a few left the potential's cell as it was.", "A label such as Cs1 counts that element's sites, in the structure's order.", "The formation energy is relative to bcc Cs, O₂ molecules and orthorhombic S₈.", "Our list of phases has no other structure of this formula, so none was compared.", "The gap in r²SCAN+rVV10 is typically 20 to 30% too narrow, by our tests."], "caution": "Some of these results are doubtful; see the notes after them.", "values": {"formation_energy_eV_per_atom": -1.245, "energy_above_hull_meV_per_atom": 6, "cohesive_energy_eV_per_atom": 2.76, "band_gap_eV": 2.46, "gap_is_direct": true, "least_direct_gap_eV": 2.46, "density_g_per_cm3": 4.47, "volume_Å3_per_atom": 36.26, "magnetic_order": "none", "dimensions_of_bonding": 3, "is_polar": false, "nearest_neighbours_Å": {"Cs–O": 2.73, "Cs–S": 3.4}, "neighbours": {"Cs1": "1 O at 2.73 Å, 4 S (2 at 3.46 to 3.52 and 2 at 4.27 to 4.36 Å) and 8 Cs at 3.86 to 4.04 Å", "Cs2": "1 O at 2.77 Å and 3 S (1 at 3.44, 1 at 3.72 and 1 at 3.75 Å) [CsOS₃, with angles of 86 to 163°]", "Cs3": "1 O at 2.76 Å and 3 S (1 at 3.40, 1 at 3.71 and 1 at 3.75 Å) [CsOS₃, with angles of 86 to 162°]", "O": "6 Cs (2 at 2.73, 2 at 2.76 and 2 at 2.77 Å) [OCs₆ octahedron]", "S": "10 Cs (8 at 3.40 to 3.75 and 2 at 4.27 to 4.36 Å)"}, "lowest_mixture_of_other_formulas": [{"formula": "Cs2S", "space_group": "Pnma", "share_of_atoms": 0.667, "formation_energy_eV_per_atom": -1.279, "structure_is_from": "the Materials Project"}, {"formula": "Cs2O", "space_group": "R-3m", "share_of_atoms": 0.333, "formation_energy_eV_per_atom": -1.195, "structure_is_from": "the Materials Project"}], "energy_above_that_mixture_meV_per_atom": 6}, "structure": {"cell": {"a": 7.678, "b": 7.801, "c": 13.308, "beta": 125.03}, "sites": [["Cs", "4e", 0.1837, 0.0077, 0.2471], ["Cs", "4e", 0.2348, 0.7103, 0.032], ["Cs", "4e", 0.3256, 0.2031, 0.0364], ["O", "2a", 0, 0, 0], ["S", "4e", 0.2611, 0.0468, 0.7505]], "relaxed_in": "r²SCAN+rVV10", "before_relaxation": {"source": "a calculated one from the Alexandria database", "space_group": "P2_1/c", "cell": {"a": 7.714, "b": 8.832, "c": 13.382, "beta": 124.41}, "sites": [["Cs", "4e", 0.1513, 0.0275, 0.2433], ["Cs", "4e", 0.2106, 0.7025, 0.05], ["Cs", "4e", 0.3628, 0.1593, 0.0553], ["O", "2a", 0, 0, 0], ["S", "4e", 0.2729, 0.0971, 0.7444]]}}, "notes_on_the_results": {"notes": ["DFT reaches this structure both by itself and after a learned potential has taken the relaxation's first steps. No distortion of lower symmetry was looked for, except any that an order of spins or orbitals brings, so the crystal may be unstable against one.", "The crystal's relaxation moved far from the starting structure.", "No moments survive from a start with parallel spins.", "The band gap is direct, at Γ. The valence bands are as high at a point near k = (0, 0.2, 0), to within 0.01 eV. Here k is in the reciprocal axes of the conventional cell."], "on_the_method": {"known_error": "On compounds with a large volume per atom in our tests, it missed measured formation enthalpies by 0.06 eV per atom and volumes by 1.7% on average. Its competing phases and elements may have used any of our builds. Put on one zero, their energies agreed within 0.13 meV per atom in nine of ten, but about one magnetic run in fifty ended in another state."}}, "run_times": {"relaxation_and_ground_state": ["The learned potential PET-MAD, first guess at the structure, which DFT may not use (18 atoms): 14 s on 4 vCPUs (AMD EPYC).", "r²SCAN+rVV10 single point, 2 runs (18 atoms, spin-polarised): 7 s (12 k-points) and 11 s (18 k-points) on 16 vCPUs.", "r²SCAN+rVV10 relaxation, 4 runs (18 atoms): from 8 s (12 k-points, 2 steps) to 19 s (18 k-points, 7 steps) on 16 vCPUs (Intel Xeon), summing to 61 s.", "r²SCAN+rVV10 single point with band energies, 3 runs (18 atoms, 18 k-points): from 8 s (bands at 8 k-points) to 17 s (bands at 69 k-points) on 16 vCPUs (Intel Xeon), summing to 34 s.", "Together these used 31 vCPU-minutes."]}}